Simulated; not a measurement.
{"formula": "In6S7", "space_group": "P2_1/m", "property": "the gap in a hybrid made for molecules, with unscreened exchange at long range", "method": {"name": "a long-range corrected hybrid, starting from the crystal as relaxed in r²SCAN", "program": "dft", "settings": {"hybrid": "LC-wPBE"}, "run_in": "LC-ωPBE", "as_run": ["The DFT code calculated the crystal as relaxed in r²SCAN, with no atom moved, in LC-ωPBE, which has no exact exchange at short range and 100% at long range, on PBE."], "in_general": "CAM-B3LYP (Yanai et al., 2004) and LC-ωPBE (Vydrov and Scuseria, 2006) lack a crystal's screening. Spin–orbit coupling and zero-point motion are left out. Allowing for those, in our tests CAM-B3LYP's gaps were 1 to 3 eV too wide in semiconductors and main-group oxides, and LC-ωPBE's 4 to 5, reaching 5 and 7 with partly filled d shells. CAM-B3LYP was within about 1 eV in alkali halides and alkaline-earth fluorides. The DFT code gives the levels and the moments. Our own scripts find the band edges, taking levels between the k-mesh's points from a like hybrid of shorter range."}, "notes": ["The DFT code calculated the crystal as relaxed in r²SCAN, with no atom moved, in LC-ωPBE, which has no exact exchange at short range and 100% at long range, on PBE."], "structure": {"cell": {"a": 9.168, "b": 3.906, "c": 17.39, "beta": 101.98}, "sites": [["In", "2e", 0.0239, 0.25, 0.1035], ["In", "2e", 0.0711, 0.25, 0.6238], ["In", "2e", 0.327, 0.25, 0.9689], ["In", "2e", 0.4719, 0.25, 0.7768], ["In", "2e", 0.6442, 0.25, 0.4531], ["In", "2e", 0.8172, 0.25, 0.6875], ["S", "2e", 0.1163, 0.25, 0.8485], ["S", "2e", 0.1671, 0.25, 0.4971], ["S", "2e", 0.2381, 0.25, 0.2286], ["S", "2e", 0.537, 0.25, 0.0894], ["S", "2e", 0.5583, 0.25, 0.5898], ["S", "2e", 0.7511, 0.25, 0.324], ["S", "2e", 0.8313, 0.25, 0.9675]], "relaxed_in": "r²SCAN", "starting_structure": "a measured one from the Crystallography Open Database"}, "values": {"band_gap_by_LC-ωPBE_in_eV": 5.01}, "notes_on_the_results": {"notes": ["Band gap (LC-ωPBE): 5.01 eV, direct, at the zone-boundary point k = (0, 0, 0.5). r²SCAN's own gap is 0.46 eV, and direct. Here k is in the reciprocal axes of the conventional cell."]}, "run_times": {"this_calculation": ["LC-ωPBE single point (26 atoms, 30 k-points): 2.8 min on 32 vCPUs (AMD EPYC).", "The DFT code, double-range-separated hybrid single point with band energies (26 atoms, 30 k-points, bands at 4 k-points): 6.2 min on 32 vCPUs (Intel Xeon).", "Together these used 4.8 vCPU-hours."]}}